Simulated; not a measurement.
{"property": "binding energies and charge levels of a defect pair", "host": "crystalline InGaZnO₄, with Ga and Zn ordered in rows", "formula": "InGaZnO4", "space_group": "P2/m", "defect": "Ga on a site of Zn next to Mg on a site of Zn", "symbol": "Ga_Zn–Mg_Zn", "method": "The defects' values and the gaps are calculated by DFT, and not measured. The main ones are the hybrid HSE06's, with PBE0's and r²SCAN's beside them where those were obtained. The program is the DFT code, a plane-wave PAW code, at 420 eV, with one mean-value k-point in each supercell. In every functional the cell is held at r²SCAN's lattice, and the host's sites and the distances between them are r²SCAN's. At each charge r²SCAN relaxed many starts in the small cell (sites, bonds made or broken, spins and random moves), and the best of those in the main cell. HSE06 then relaxed the best few at the charges that might be stable, with further starts where a carrier might settle on one atom. PBE0, whose gap is wider, relaxed HSE06's lowest states again. Charged cells have Kumagai and Oba's correction (Phys. Rev. B 89, 195205), by our own code, with the static permittivity. Band edges are the perfect crystal's in the same functional, a hybrid's from a coarse mesh plus r²SCAN's change to a fine one, and they aren't shifted to the measured gap. As a check of the size, r²SCAN's lowest structures were relaxed again in the large cell. There is no spin–orbit coupling, dispersion term or vibrational energy. Each run's spin is collinear and fixed. Open shells with no net spin were tried only on dangling bonds in a covalent crystal, or where some moments had turned over by themselves. Holes on separate anions were mostly tried only with parallel spins, so their net spin is undecided.", "known_error": "Against 60 measured levels of pairs, most of them in Si and none a deep one in an oxide, this method's HSE06 missed by 0.09 eV on average and by at most 0.42, so close levels or spins may be in the wrong order, and 14 of the 60 came out metastable or at or beyond a band's edge. Against 18 measured binding energies HSE06 missed by 0.21 eV on average and by at most 0.74, nearly always binding too strongly. Other functionals' values weren't checked against measurements. Levels in wide-gap oxides and nitrides are probably less sure, since they move with the share of exact exchange. The large cell moved about 95% of r²SCAN's levels and bindings by 0.09 eV or less, though it tends to move a layered host's further. Searching 61 defects again, with three times the random moves, found a lower state in HSE06 for 5 of them, by 0.2 to 0.5 eV, and at 7 of 183 stable charges.", "definitions": "The two parts are nearest neighbours of their kinds of site, and an interstitial lies beside its partner or on an atom beside it. A binding energy is the separate parts' energy less the pair's, so it's positive where they attract. At a fixed charge the parts share it in the cheapest way that their counted states allow, which may leave a hole (h⁺) or an electron (e⁻) to the crystal. At a given Fermi level each has its own stable charge, and electrons come and go at that level. A neutral defect is the lowest of its neutral state and its charged ones with their carriers given to the crystal, at the band's edge or self-trapped. Each charge has the lowest sites, shape and spin that were found for it, so a level may join states on unlike sites. Levels are thermodynamic. Stable charges, structures and unlabelled values are HSE06's. A level at or just beyond an edge is of a localised state, and may lie inside the real gap, above all where HSE06's is too narrow. Another functional's values are for the same charges, from its own valence band, and may lie outside its own gap. They're left out where no such state was obtained in it, or its lowest isn't counted. A state isn't counted if a carrier has over 30% of its weight spread on the far half of the atoms, so shallow, hydrogen-like levels are missing, and such a donor or acceptor shows as charged across the gap. Nor is one in which the host breaks down at an extreme charge, by joining its anions with more holes than the parts bring or by further atoms leaving their sites, though most that have a milder charge's shape do count, as do most pairs with v_O at +2. Such states weren't searched in full. A state's energy is its cell's less the perfect cell's, with its electrons exchanged at the valence band's top and no reservoir for its atoms. Its nearest atoms are in Å from its middle. An atom's moment is the spin in its share of the cell, which can be a neighbour's dangling bond's. A small v is a vacancy.", "notes_with_values_in_HSE06_unless_they_name_another_method": [], "band_gap_eV": {"HSE06": 2.98, "PBE0": 3.68, "r2SCAN": 1.78}, "binding_energies": {"at_fixed_charge": [{"reaction": "Ga_Zn(+1) + Mg_Zn(0) → Ga_Zn–Mg_Zn(+1)", "binding_eV": {"HSE06": 0.01, "PBE0": 0.01, "r2SCAN": 0.01, "r2SCAN_in_the_large_cell": 0.01}}], "by_fermi_level_in_HSE06": [{"fermi_level": "the valence band's top", "reaction": "Ga_Zn(+1) + Mg_Zn(0) → Ga_Zn–Mg_Zn(+1)", "binding_eV": {"HSE06": 0.01}}, {"fermi_level": "mid-gap", "reaction": "Ga_Zn(+1) + Mg_Zn(0) → Ga_Zn–Mg_Zn(+1)", "binding_eV": {"HSE06": 0.01}}, {"fermi_level": "the conduction band's bottom", "reaction": "Ga_Zn(+1) + Mg_Zn(0) → Ga_Zn–Mg_Zn(+1)", "binding_eV": {"HSE06": 0.01}}], "between_neutral_defects_in_HSE06": {"binding_eV": {"HSE06": 0.01}, "with_their_carriers_in_the_crystal": ["Ga_Zn–Mg_Zn(+1)", "Ga_Zn(+1)"]}, "further_apart_in_r2SCAN": {"charge": 1, "about": "Some pairings beyond nearest neighbours, on the nearest pair's kinds of site, each relaxed once at its spin, with no search. A negative energy means that it's bound more strongly.", "pairings": [{"sites_apart_Å": 4.61, "energy_above_the_nearest_pair_eV": {"r2SCAN": 0.02}}, {"sites_apart_Å": 4.68, "energy_above_the_nearest_pair_eV": {"r2SCAN": 0.01}}]}}, "stable_charges_in_HSE06": [1], "charge_transition_levels": [], "parts_alone": {"Ga_Zn": {"stable_charges_in_HSE06": [1], "charge_transition_levels": []}, "Mg_Zn": {"stable_charges_in_HSE06": [0], "charge_transition_levels": []}}, "states": [{"method": "HSE06", "charge": 1, "stable_for_fermi_levels_eV": [0.0, 2.98], "net_spin_μB": 0, "structure": "One Ga lies on a 5-fold site of Zn, with 5 O at 1.86 to 2.27 Å. One Mg lies on a 5-fold site of Zn, with 5 O at 1.96 to 2.21 Å. Those two atoms are 3.31 Å apart.", "energy_eV": {"HSE06": 924.343}, "of_which_Kumagai_Oba_correction_eV": 0.139, "nearest_atoms": ["Ga -0.82 1.44 -0.03", "Mg 0.82 -1.44 0.03", "O 0.79 0.55 0.24", "O -0.78 3.27 0.26", "O -2.44 0.49 0.22", "O -0.86 1.41 -1.93", "O 2.53 -2.35 0.37", "O -0.89 -2.43 0.25", "O 0.79 -1.45 -1.96", "O 0.89 -1.35 2.24", "O -0.75 1.47 2.24"], "next_state_found": {"method": "HSE06", "higher_by_eV": {"HSE06": 0.06}, "net_spin_μB": 0, "structure": "One Ga lies on a 5-fold site of Zn, with 5 O at 1.86 to 2.29 Å. One Mg lies on a 5-fold site of Zn, with 5 O at 1.96 to 2.28 Å. Those two atoms are 3.23 Å apart."}}], "search": {"charges_tried": [-1, 0, 1], "r2SCAN_relaxations_in_the_small_cell": 164, "r2SCAN_relaxations_in_the_main_cell": 4, "HSE06_relaxations": 2}, "host_crystal": {"lattice": "relaxed in r²SCAN", "primitive_cell_Å": ["6.6339 0.0247 0.0277", "-1.6478 2.8541 0.0000", "1.6985 0.9806 8.6079"], "atoms_Å": ["Ga 1.6543 2.8578 0.0470", "In 1.6927 2.8800 5.5759", "Ga 0.0327 1.9216 2.4968", "O 1.6350 2.8467 2.2002", "O 0.0520 1.9327 0.3436", "O 6.6606 1.9428 4.4664", "O 5.0066 0.9878 6.7130", "Zn 1.6929 0.9774 8.5639", "In 5.0097 2.8923 5.5897", "Zn 3.3403 1.9285 2.5878", "O 5.0529 2.9173 2.3209", "O 3.2680 1.8868 0.2505", "O 3.3670 1.9440 4.5695", "O 1.6662 0.9620 6.5822"], "static_permittivity_in_r2SCAN_xx_yy_zz": [9.2, 9.1, 17.2], "supercells": {"small": {"atoms": 84, "nearest_image_Å": 9.9}, "main": {"atoms": 168, "nearest_image_Å": 13.2, "matrix": [[-2, -3, 1], [0, 3, -1], [-1, -3, -1]], "k_point": [0.147, 0.187, -0.292]}, "large": {"atoms": 336, "nearest_image_Å": 17.3}}}, "run_times": ["search of many r²SCAN relaxations, four at a time, in the small cell, 6 runs (84 atoms): 394 to 2,313 s each on 16 vCPUs (AMD EPYC, Intel Xeon).", "r²SCAN relaxation, in the main cell, 7 runs: 69 to 200 s each on 8 vCPUs (AMD EPYC, Intel Xeon).", "HSE06 band edges, in the primitive cell (14 atoms): 20 s on 32 vCPUs (AMD EPYC).", "r²SCAN band edges, in the primitive cell, 2 runs (14 atoms): 8 to 75 s each on 32 vCPUs (AMD EPYC).", "HSE06 relaxation, in the main cell, 3 runs: 7 s each on one H100.", "r²SCAN relaxation, in the large cell: 64 s on 32 vCPUs (AMD EPYC).", "r²SCAN relaxation, in the large cell: 6 s on one H100.", "PBE0 relaxation, in the main cell, 2 runs: 7 s each on one H100.", "PBE0 band edges, in the primitive cell (14 atoms): 19 s on 32 vCPUs (AMD EPYC)."]}